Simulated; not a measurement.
{"formula": "Ba5Pt2O9", "space_group": "P321", "property": "point defect", "of": {"defect": "N on O's site", "site": ["O", "3f", 0.1484, 0, 0.5]}, "method": {"name": "r²SCAN supercell at one k-point, searched from several starting structures in PBEsol, corrected for its size, and set against HSE06's band edges", "program": "VASP 6.6.1, with our DFT code for the band edges and the permittivity, our DFT code for the search for higher spins, and pydefect 0.10.1 for the correction", "known_error": "Twenty-four acceptors' levels were 0.26 eV from measured ones on average, and mostly too deep; formation energies were 0.5 eV off for Schottky and Frenkel pairs, nearly all in halides, and a like calculation of neutral oxygen vacancies was 0.8 eV off."}, "notes": ["Charges from +1 to −1 were calculated, in a supercell of 96 atoms whose images lie 10.2 Å apart. There, at one mean-value k-point, away from Γ, VASP relaxed ten defect structures with PBEsol, and then, with r²SCAN, the best at each charge that the defect held. A relaxation stops, often at its first step in the second functional, once it is predicted to gain under 4 meV more in the first or 8 meV in the second, and that gain is counted. One that runs out of steps may have up to 50 meV left. The size correction (after Kumagai and Oba) uses a static permittivity of 16.1 to 19.2 by axis. Of three sites it is on the one that is lowest at a charge of −1, by 0.96 and 1.06 eV in PBEsol. Its other charges were started only there, and on another site its levels may differ. Of the five sites that O has, only three were calculated.", "N₂ and O₂ are taken as no richer than at 1000 K and 1 bar, and all else is at 0 K.", "The remaining notes are on the crystal's structure and ground state.", "In our tests on compounds of Rh, Ir, Pd, Pt or Au with oxygen or a halogen, the gap in r²SCAN was typically 30 to 50% narrower than HSE06's, which may itself be too wide.", "With spin–orbit coupling a gap in r²SCAN is usually too narrow, so it needn't be nearer the real one than the gap without."], "caution": "Some of these results are doubtful; see the notes after them.", "values": {"host_band_gap_eV": 3.67, "stable_charges": null, "transition_levels": [{"charges": "+1/0", "above_valence_band_eV": null, "below_conduction_band_eV": null}, {"charges": "0/-1", "above_valence_band_eV": 1.77, "below_conduction_band_eV": 1.9}], "formation_energy_with_fermi_level_at_valence_band_top_eV": {"+1": null, "0": 3.12, "-1": 4.9}, "formation_energy_with_fermi_level_in_mid_gap_eV": 3.06, "growth_for_these_energies": {"favours_the_defect": "most", "chemical_potentials_from_elements_at_0_K_eV": {"N": -1.03, "O": -1.5}, "in_equilibrium_with": ["N₂ gas at 1000 K and 1 bar", "solid Ba₄PtO₆ from the Materials Project", "solid Ba₂PtO₃ (structure by analogy)"]}, "unpaired_electrons": {"+1": null, "0": 1, "-1": 0}, "capture_of_a_carrier": {"charge_before": 0, "captures": "electron", "zero_phonon_line_eV": 1.9, "relaxation_energy_eV": 0.63, "mean_phonon_energy_meV": 52, "huang_rhys_factor": 12.0, "classical_barrier_to_nonradiative_capture_eV": 0.65, "emission_peak_if_radiative_eV": 1.27, "emission_width_at_300_K_eV": 0.49}}, "structure": {"cell": {"a": 10.188, "c": 8.926}, "sites": [["Ba", "1a", 0, 0, 0], ["Ba", "2d", "1/3", "2/3", 0.2466], ["Ba", "3e", 0.6339, 0, 0], ["Ba", "3f", 0.6697, 0, 0.5], ["Ba", "6g", 0.0313, 0.3347, 0.7361], ["Pt", "2c", 0, 0, 0.3458], ["Pt", "2d", "1/3", "2/3", 0.5912], ["Pt", "2d", "1/3", "2/3", 0.9001], ["O", "3f", 0.1484, 0, 0.5], ["O", "6g", 0.0069, 0.8329, 0.2215], ["O", "6g", 0.1718, 0.6497, 0.7458], ["O", "6g", 0.1754, 0.4897, 0.0251], ["O", "6g", 0.1764, 0.4938, 0.4664]], "relaxed_in": "r²SCAN", "starting_structure": "a calculated one from the Materials Project"}, "ground_state": {"method": "r²SCAN", "program": "our DFT code", "energy_above_hull_meV_per_atom": 0, "magnetic_order": "none"}, "notes_on_the_results": {"notes": ["Aligned by the mean electrostatic potential, HSE06's valence-band top lies 0.85 eV below r²SCAN's, and its conduction-band bottom 0.47 eV above r²SCAN's, whose gap is 2.35 eV with the supercell's settings. These values leave out spin–orbit coupling, which narrows the ground state's gap by 0.12 eV. Unless it is said below, a deep level stays put while those edges move, so its depth changes by that edge's shift.", "At a charge of −1, it has 2 Pt at 2.02 Å and 4 Ba at 2.71 to 2.89 Å, where O had 2 Pt at 2.04 Å and 4 Ba at 2.75 to 2.92 Å. At a charge of 0, with one unpaired electron and 64% of the atoms' spin on one N, it has 2 Pt at 1.98 Å and 4 Ba at 2.83 to 2.99 Å, where O had 2 Pt at 2.04 Å and 4 Ba at 2.75 to 2.92 Å. At a charge of +1, it has 2 Pt at 1.96 Å and 4 Ba at 2.82 to 2.99 Å, where O had 2 Pt at 2.04 Å and 4 Ba at 2.75 to 2.92 Å.", "Where a closed shell's last filled and first empty orbitals lay close in energy and were at least partly localised, our DFT code relaxed it in r²SCAN both without spin and as a triplet. For the charge of +1, where they lay 0.05 eV apart, the triplet puts a hole into the valence band, and so isn't counted as a state of the defect; its total energy is 0.18 eV lower than the closed shell's. With the true, wider gap the defect might hold such a triplet, so the spin at +1 is unsure in r²SCAN. No state with opposed spins and no net moment was sought.", "At a charge of 0 the defect can capture an electron from the conduction-band bottom, which frees 1.90 eV. The atoms then move, by 2.6 amu^½ Å in mass-weighted distance, and give 0.63 eV to phonons, so the emission peaks at 1.27 eV. Of that relaxation, 0.22 eV is the correction for the cell's size, mostly for the ions' polarisation beyond it. The motion and its forces are only those within the cell. By the forces that set off that motion, the phonons' mean energy is 52 meV, and so the Huang–Rhys factor is 12. That makes the band 0.43 eV wide at half its height in the cold, and 0.49 eV at 300 K. The two states' parabolas cross 0.65 eV up, which is the classical barrier to capture without light. Any error in HSE06's gap passes into these energies. Stiff modes rule the phonons' mean energy, so the Huang–Rhys factor is a lower bound. The electron is taken from its band's edge, though by this method it first traps itself in this crystal, by 1.12 eV, which would lower the zero-phonon line by as much. In our tests in GaN, this method's emission peaks were 0.15 to 0.9 eV too low.", "This method gives each carrier all of its band edge's move from r²SCAN to HSE06, or none of it, though a carrier may really take a part. Carriers that several atoms near the defect share are given none, which may leave the calculated state too low at a charge of +1 and 0. So the energy at a charge of +1 turns on that, and isn't settled. That leaves the list of stable charges and the level (+1/0) unsettled.", "By this method, the last hole at a charge of +1 is bound hardly more deeply, if at all, than one that traps itself in the perfect crystal, which gains 0.39 eV with its self-interaction avoided. So it may belong or pass to the host, and that charge may not be stable. Only the nearest neighbours are listed, so longer bonds may be left out. In such a compound of Pt, HSE06's gap may be too wide as well as too narrow, and the levels' depths err with it. The edges' error also passes into the formation energies of charged states, and of those with a shallow or localised carrier.", "With two or more holes, this defect may have a lower structure than the search found, since the atoms around it can then bond or move in more ways than were tried. So the values that this is likeliest to change aren't given, and the others are for the structures that were found.", "The remaining notes are on the crystal's structure and ground state.", "The ground state's band edges weren't searched for again with spin–orbit coupling, so its gap with that may be too wide."]}, "run_times": {"this_property": ["Our DFT code, r²SCAN single point (48 atoms, 18 k-points): 55 s on 4 vCPUs (AMD EPYC).", "Our DFT code, HSE06 single point with band energies (48 atoms, 18 k-points, bands at 1 k-point): 6.2 min on 32 vCPUs (AMD EPYC).", "Our DFT code, r²SCAN single point with band energies (48 atoms, 36 k-points, bands at 4 k-points): 20 s on 16 vCPUs (AMD EPYC).", "Our DFT code, r²SCAN DFPT Γ-point phonons, permittivity and Born charges with their ground state (48 atoms, 3×3×3 k-mesh, further k-points of its own for the field's response): 7.3 min on 16 vCPUs (AMD EPYC).", "pydefect, finite-size charge corrections, 13 runs: 2 to 4 s each on 4 vCPUs (AMD EPYC), summing to 36 s.", "Our DFT code, r²SCAN relaxation of a supercell's atoms, to compare its spins (96 atoms, 1 k-point, 3 steps): 3.8 min on 4 vCPUs (Intel Xeon).", "Our DFT code, r²SCAN relaxation of a supercell's atoms, to compare its spins (96 atoms, 1 k-point, spin-polarised, 4 steps): 2.6 min on 16 vCPUs (Intel Xeon).", "Its runs, timed or not, include those on the perfect crystal, and any on an element, but not those behind its hull of competing phases."]}}